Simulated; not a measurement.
{"formula": "Tl3SeF", "space_group": "P2_1/m", "property": "band gap", "method": {"name": "HSE06, without phonons or spin–orbit coupling, but for the values that name the coupling", "program": "dft", "known_error": "In our tests on 27 semiconductors to which it gave under 1 eV, HSE06 missed the measured gap by 0.2 eV on average."}, "notes": ["HSE06's band edges were sought on its k-mesh, at points where the ground state's bands lie at or near their edges, and where its own levels pointed to a narrower gap. So a place that symmetry doesn't fix is usually taken from those bands, and is only rough.", "The change that spin–orbit coupling makes to the gap is from HSE06 made self-consistent with it.", "In our tests on five halides of Tl or Pb, HSE06's gap with the coupling was 0.4 to 1.0 eV narrower than the measured one.", "Coordinates of k are in the reciprocal axes of the conventional cell."], "caution": "The crystal's structure or ground state is in some doubt; see the notes after the results.", "values": {"band_gap_eV": 0.46, "gap_type": "indirect", "valence_top_at": "zone-boundary point k = (0, 0, 0.5)", "conduction_bottom_at": "near k = (0.49, 0.4, 0.02)", "least_direct_gap_eV": 1.42, "least_direct_gap_at": "near k = (0.5, 0.38, 0.02)", "band_gap_with_spin_orbit_eV": 0.35, "least_direct_gap_with_spin_orbit_eV": 1.29}, "structure": {"cell": {"a": 7.741, "b": 4.213, "c": 8.44, "beta": 96.03}, "sites": [["Tl", "2e", 0.0295, 0.25, 0.2078], ["Tl", "2e", 0.6131, 0.25, 0.8448], ["Tl", "2e", 0.714, 0.25, 0.4587], ["Se", "2e", 0.2357, 0.25, 0.8977], ["F", "2e", 0.4049, 0.25, 0.4051]], "relaxed_in": "r²SCAN+rVV10", "starting_structure": "a calculated one from the Alexandria database"}, "ground_state": {"method": "r²SCAN+rVV10", "program": "dft", "energy_above_hull_meV_per_atom": 52, "band_gap_eV": 0.35, "band_gap_with_spin_orbit_eV": 0.24, "magnetic_order": "none"}, "notes_on_the_results": {"notes": ["The remaining notes are on the crystal's structure and ground state.", "The crystal's strongest bonds, judged by their lengths, formed layers before its relaxation, and now form a three-dimensional network."]}, "run_times": {"this_property": ["HSE06 single point with band energies, 2 runs (10 atoms): 17 s (18 k-points, bands at 4 k-points) and 76 s (72 k-points, bands at 7 k-points) on 16 vCPUs (Intel Xeon).", "HSE06+SOC single point with band energies (10 atoms, 18 k-points, bands at 4 k-points): 2.1 min on 16 vCPUs (Intel Xeon).", "Together these used 58 vCPU-minutes."]}}